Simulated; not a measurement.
{"formula": "Sc2CrSbO8", "space_group": "Cmmm", "property": "Mössbauer parameters", "of": {"nucleus": "121Sb"}, "method": {"name": "r²SCAN", "program": "dft", "known_error": "In our tests its isomer shifts missed 16 measured ones by 0.5 mm/s on average, and its quadrupole couplings missed 83 measured ones of various elements, three of them Sb's, by 10% in the median."}, "notes": ["The parameters are for atoms at rest. Velocities are for the γ ray of 37.13 keV. They are calculated without the U, on the structure and in the magnetic order that r²SCAN+U gave. The coupling is eQVzz, for the ground level's tabulated quadrupole moment Q of −543 mb (Stone, IAEA, INDC(NDS)-0833, 2021).", "The hyperfine field rests on the calculated magnetic order, leaves out its orbital and dipolar parts, and isn't given as a value. At Sb in Pd₂MnSb it was 15% too large (Phys. Rev. C 13, OSTI 7362589).", "The isomer shift is against InSb, from the density at the nucleus by a straight line that is fitted to the measured shifts of 16 sites. In our tests that line put InSb itself at +0.47 mm/s, and not at zero. How well it ranks similar crystals hasn't been tested.", "Spin–orbit coupling is left out, which can move the gradients at and beside Sb. In our tests it moved some heavy elements' by next to nothing, and Bi's in Bi₂Se₃ by over half.", "The gradients are those of the magnetic state, whose order, uneven filling of the orbitals or slight distortion can give a site a gradient or an asymmetry that the structure's symmetry forbids.", "The remaining notes are on the crystal's structure and ground state.", "r²SCAN+U can choose the wrong magnetic order, or give one to a crystal that really has none."], "caution": "The crystal's structure or ground state is in some doubt; see the notes after the results.", "structure": {"cell": {"a": 6.514, "b": 6.727, "c": 6.159}, "sites": [["Sc", "4k", 0, 0, 0.2486], ["Cr", "2b", 0.5, 0, 0], ["Sb", "2c", 0.5, 0, 0.5], ["O", "4g", 0.2269, 0, 0], ["O", "4h", 0.2017, 0, 0.5], ["O", "8n", 0, 0.3141, 0.2423]], "relaxed_in": "r²SCAN+U (U = 1 eV on Cr)", "starting_structure": "a calculated one from the Alexandria database"}, "values": {"sites": {"Sb": {"isomer_shift_mm_per_s": 7.94, "quadrupole_coupling_mm_per_s": -4.61, "Vzz_1e21_V_per_m2": 10.5, "asymmetry": 0.57, "Vzz_axis": "along b", "contact_hyperfine_field_T": null}}}, "ground_state": {"method": "r²SCAN+U", "program": "dft", "energy_above_hull_meV_per_atom": 99, "magnetic_order": "ferromagnetic", "kind_of_order_is_decided_in_this_method": false}, "notes_on_the_results": {"notes": ["At Sb the calculation gives a contact hyperfine field of +31.8 T, counted as positive along the crystal's net spin moment.", "By Löwdin's projections, Sb's valence shell holds 1.00 s and 1.74 p electrons, of which the p orbital along the axis of Vzz holds 0.57 electrons, and the two across it 0.59 each on average. These counts move charge from anions to cations, so they compare only between sites with like neighbours, and to about 0.03 electron. In our tests an imbalance of under 0.2 electron followed the gradient poorly. In a few test crystals an s electron was worth about −19 mm/s of shift, and a p electron +1.", "The remaining notes are on the crystal's structure and ground state.", "The magnetic order is undecided, since the lowest states are too close to rank with confidence.", "The gap depends on the order: in r²SCAN+U and on the same k-points, another state, with opposed spins and no net moment, has a gap that is 0.09 eV wider.", "The electrons with a U may settle in several states, and this is the lowest that a search found in this cell.", "In our tests on oxides of tetravalent or pentavalent Cr, so narrow a gap in r²SCAN with a U was typically a quarter of HSE06's. So it may be several times too narrow, though the only one that we could set against measurement was too wide."]}, "run_times": {"this_property": ["r²SCAN single point, 3 runs (12 atoms, spin-polarised): from 17 s (72 k-points) to 1.8 min (300 k-points) on 4 vCPUs, summing to 2.7 min.", "r²SCAN single point with electric field gradients (12 atoms, 300 k-points, spin-polarised): 37 s on 4 vCPUs (AMD EPYC).", "Together these used 13 vCPU-minutes."]}}